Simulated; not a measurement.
{"material": "amorphous Al₂Hf₂O₇ on GaAs", "family": "amorphous insulators on silicon, germanium and other cubic channels", "design": {"channel": "GaAs", "host": "Hf", "guest": "Al", "share": 0.5, "nitrogen": 0}, "what": "one periodic stack of amorphous Al₂Hf₂O₇ and GaAs(001), with two interfaces", "formula": "Al26Ga48Hf26As40O103", "method": "A stack is periodic, with two abrupt interfaces on GaAs(001), and has no native oxide, interlayer, hydrogen or fixed charge. Both of the channel's faces end in Ga. The insulator has just enough extra anions to take the electrons of the faces' cut bonds. The insulator was melted and quenched between the faces by the learned potential PET-MAD, with every mass set to 25 u, under restraints that keep the channel whole, its back bonds free of anions, the anions apart and the film unpolarised. Then r²SCAN relaxed it for up to about eight steps at one k-point, with the channel's inner planes held, and lined up the two sides by the potentials at their atoms. The insulator's edges are medians over 6 cells of the glass alone, which PET-MAD quenched and r²SCAN relaxed. They are from PBE0 with 1/ε∞ of exact exchange, in one snapshot of PET-MAD's zero-point and 300 K vibrations. The channel's edges are HSE06's at r²SCAN's lattice, with the valence edge raised as spin–orbit coupling raises r²SCAN's. The code is our DFT code, but for the channel's lattice and spin–orbit shift and the glass's ε∞, which are VASP's.", "check_against_measurements": {"summary": "This method failed its check, against internal photoemission from one group on 12 channels and photoemission from seven groups on silicon. Between channels, a change in the insulator's conduction edge over the channel's valence edge was 0.68 eV off (root mean square), where 0.5 was allowed and predicting no change gives 0.70. A change of insulator was 0.69 eV off for electrons, against 0.64, and 0.87 for holes, against 0.92. Without silica, both were about twice as far off as predicting no change. Against internal photoemission, the conduction edges of insulators other than silica lay 0.5 eV too low on silicon, on average, and 0.5 eV too high on germanium. Barriers for holes were 0.7 eV too high on average, and Al₂O₃'s and HfO₂'s on silicon 0.9 to 2.3 eV too high. Nine of the alloy channels weren't compared, SiGe among them. The channel's gap, which the barrier for electrons subtracts, is unchecked, as are the density, the permittivity and the bonds.", "properties": {}}, "caveats": ["The potential feels no long-range field, and it sets where the ions near the interface end up, and so the interface's dipole. Melting eight pairs again in r²SCAN moved their mean barriers by up to 0.7 eV, and the standard errors leave that out.", "A stack has a gap if r²SCAN gives it over 0.3 eV at its one k-point. The others are averaged in, and the mean is unsound if they are the majority.", "By our own rule, a cell is partly crystallised if its cations' strongest Bragg peak is over half a perfect crystal's. Glassy ones have 0.15 to 0.4 of it, and some lie between.", "The hybrid's gaps of these glasses can miss those of real films by about 2 eV either way. Silica's is 9.9 eV against a measured 8.9 (Afanas'ev and Stesmans, 2000)."], "against_photoemission": "This very pair wasn't compared. In the check's Al₂O₃ on GaAs, the insulator's conduction edge over the channel's valence edge is 0.12 eV below one group's measured value, and the barrier for holes is 1.19 eV above what follows from that group's gap of the insulator. In the check's AlLaO₃ on GaAs, the insulator's conduction edge over the channel's valence edge is 0.48 eV above one group's measured value, and the barrier for holes is 0.13 eV below what follows from that group's gap of the insulator. This design may miss by another amount.", "this_stack": {"electron_barrier_ev": 1.931, "hole_barrier_ev": 3.479, "r2scan_gap_at_one_k_point_ev": 1.852}, "mean_of_all_stacks": {"electron_barrier_ev": 2.198, "hole_barrier_ev": 3.213, "percent_with_a_gap": 100.0}, "partly_crystallised": false, "strongest_bragg_peak_of_the_cations": 0.176, "mean_atom_of_the_channel_faces": {"bonds_to_insulator_anions": 2.062, "bonds_to_insulator_cations": 0.188, "bonds_along_the_face": 0.0, "share_with_under_four_bonds": 0.0}, "largest_force_left_ev_angstrom": 0.08, "quench_ps": 13.8, "structure_from_learned_potential": {"lattice_angstrom": [[11.336, 0.0, 0.0], [0.0, 11.336, 0.0], [0.0, 0.0, 32.278]], "sites_fractional": [["Ga", 0.9857, 0.9929, 0.4279], ["Ga", 0.1995, 0.2119, 0.4389], ["Ga", 0.9994, 0.5344, 0.4587], ["Ga", 0.2381, 0.7287, 0.4436], ["Ga", 0.5255, 0.0112, 0.4428], ["Ga", 0.7325, 0.2178, 0.4466], ["Ga", 0.5394, 0.5411, 0.4369], ["Ga", 0.7643, 0.7631, 0.4221], ["As", 0.1095, 0.3804, 0.4021], ["As", 0.3729, 0.1237, 0.4013], ["As", 0.1338, 0.8696, 0.3962], ["As", 0.3757, 0.6252, 0.3977], ["As", 0.6306, 0.3725, 0.4009], ["As", 0.8643, 0.1306, 0.3923], ["As", 0.6231, 0.8869, 0.3898], ["As", 0.8943, 0.618, 0.3946], ["Ga", 0.0006, 0.2557, 0.3524], ["Ga", 0.2565, 0.0024, 0.3527], ["Ga", 0.0061, 0.7496, 0.3507], ["Ga", 0.2443, 0.4905, 0.3541], ["Ga", 0.4964, 0.2534, 0.355], ["Ga", 0.7511, 0.0033, 0.348], ["Ga", 0.4988, 0.7527, 0.3509], ["Ga", 0.7533, 0.4967, 0.3533], ["As", 0.125, 0.125, 0.3073], ["As", 0.375, 0.375, 0.3073], ["As", 0.125, 0.625, 0.3073], ["As", 0.375, 0.875, 0.3073], ["As", 0.625, 0.125, 0.3073], ["As", 0.875, 0.375, 0.3073], ["As", 0.625, 0.625, 0.3073], ["As", 0.875, 0.875, 0.3073], ["Ga", 0.0, 0.0, 0.2634], ["Ga", 0.25, 0.25, 0.2634], ["Ga", 0.0, 0.5, 0.2634], ["Ga", 0.25, 0.75, 0.2634], ["Ga", 0.5, 0.0, 0.2634], ["Ga", 0.75, 0.25, 0.2634], ["Ga", 0.5, 0.5, 0.2634], ["Ga", 0.75, 0.75, 0.2634], ["As", 0.125, 0.375, 0.2195], ["As", 0.375, 0.125, 0.2195], ["As", 0.125, 0.875, 0.2195], ["As", 0.375, 0.625, 0.2195], ["As", 0.625, 0.375, 0.2195], ["As", 0.875, 0.125, 0.2195], ["As", 0.625, 0.875, 0.2195], ["As", 0.875, 0.625, 0.2195], ["Ga", 0.0, 0.25, 0.1756], ["Ga", 0.25, 0.0, 0.1756], ["Ga", 0.0, 0.75, 0.1756], ["Ga", 0.25, 0.5, 0.1756], ["Ga", 0.5, 0.25, 0.1756], ["Ga", 0.75, 0.0, 0.1756], ["Ga", 0.5, 0.75, 0.1756], ["Ga", 0.75, 0.5, 0.1756], ["As", 0.125, 0.125, 0.1317], ["As", 0.375, 0.375, 0.1317], ["As", 0.125, 0.625, 0.1317], ["As", 0.375, 0.875, 0.1317], ["As", 0.625, 0.125, 0.1317], ["As", 0.875, 0.375, 0.1317], ["As", 0.625, 0.625, 0.1317], ["As", 0.875, 0.875, 0.1317], ["Ga", 0.0002, 0.9991, 0.0877], ["Ga", 0.2486, 0.2553, 0.0873], ["Ga", 0.9997, 0.4961, 0.0858], ["Ga", 0.2516, 0.7532, 0.0877], ["Ga", 0.5018, 0.9955, 0.088], ["Ga", 0.7535, 0.2506, 0.0869], ["Ga", 0.4981, 0.4997, 0.0896], ["Ga", 0.7566, 0.7451, 0.0857], ["As", 0.1287, 0.3778, 0.0399], ["As", 0.3681, 0.1189, 0.0469], ["As", 0.1249, 0.8755, 0.0436], ["As", 0.3784, 0.6255, 0.0453], ["As", 0.6184, 0.3747, 0.0465], ["As", 0.8873, 0.1302, 0.0421], ["As", 0.633, 0.876, 0.0429], ["As", 0.8711, 0.6087, 0.0384], ["Ga", 0.0242, 0.2362, 0.9937], ["Ga", 0.2354, 0.0156, 0.9993], ["Ga", 0.0286, 0.7196, 0.0039], ["Ga", 0.2459, 0.5205, 0.9983], ["Ga", 0.511, 0.2227, 0.0074], ["Ga", 0.7491, 0.018, 0.001], ["Ga", 0.5267, 0.7245, 0.0039], ["Ga", 0.7199, 0.4895, 0.993], ["Al", 0.145, 0.6766, 0.6928], ["O", 0.6336, 0.1067, 0.467], ["Hf", 0.0486, 0.5464, 0.762], ["O", 0.2972, 0.737, 0.5049], ["O", 0.103, 0.5535, 0.8836], ["Al", 0.4266, 0.2141, 0.7924], ["O", 0.9037, 0.1055, 0.8185], ["O", 0.0812, 0.0968, 0.4601], ["Al", 0.5444, 0.0187, 0.6311], ["Hf", 0.0127, 0.9722, 0.8439], ["O", 0.8596, 0.5489, 0.4939], ["Hf", 0.3806, 0.3611, 0.9128], ["O", 0.0497, 0.4272, 0.5015], ["Al", 0.385, 0.8665, 0.9266], ["Hf", 0.8262, 0.6449, 0.6904], ["O", 0.2178, 0.1543, 0.67], ["O", 0.2134, 0.2387, 0.4964], ["O", 0.5544, 0.8691, 0.7392], ["Al", 0.6563, 0.2538, 0.9444], ["O", 0.6904, 0.5099, 0.8222], ["O", 0.3975, 0.969, 0.6444], ["O", 0.6469, 0.1405, 0.9842], ["O", 0.387, 0.944, 0.5568], ["O", 0.2224, 0.2838, 0.8986], ["O", 0.997, 0.0872, 0.6183], ["Al", 0.7801, 0.8896, 0.6289], ["Hf", 0.5184, 0.5086, 0.8352], ["O", 0.9476, 0.4135, 0.7451], ["O", 0.7187, 0.4666, 0.5462], ["Hf", 0.0403, 0.1481, 0.6763], ["O", 0.3821, 0.9288, 0.8148], ["O", 0.1574, 0.0313, 0.5477], ["O", 0.455, 0.4876, 0.7084], ["O", 0.9143, 0.898, 0.7634], ["Hf", 0.8706, 0.128, 0.5803], ["O", 0.6393, 0.9904, 0.8382], ["O", 0.4981, 0.2749, 0.9519], ["O", 0.2075, 0.549, 0.5423], ["Al", 0.7465, 0.0995, 0.6708], ["O", 0.1162, 0.5779, 0.6431], ["Al", 0.5062, 0.0103, 0.7263], ["O", 0.3444, 0.3698, 0.6463], ["O", 0.0265, 0.2506, 0.5479], ["O", 0.6716, 0.5584, 0.7017], ["O", 0.8309, 0.748, 0.6445], ["O", 0.088, 0.0714, 0.8828], ["O", 0.1466, 0.1291, 0.9724], ["Al", 0.0563, 0.9065, 0.7458], ["Hf", 0.8511, 0.541, 0.842], ["Hf", 0.2486, 0.9227, 0.68], ["O", 0.9424, 0.6264, 0.8004], ["Hf", 0.4344, 0.3144, 0.6011], ["O", 0.9943, 0.7789, 0.9518], ["Al", 0.5988, 0.231, 0.8568], ["O", 0.1526, 0.7509, 0.5783], ["Hf", 0.1875, 0.3565, 0.5392], ["O", 0.2759, 0.7816, 0.903], ["Al", 0.4209, 0.8419, 0.5193], ["Al", 0.009, 0.462, 0.6388], ["O", 0.1247, 0.2826, 0.8098], ["O", 0.994, 0.6465, 0.7113], ["Hf", 0.9506, 0.2645, 0.7932], ["O", 0.3348, 0.9607, 0.9628], ["O", 0.4998, 0.7164, 0.6735], ["O", 0.8022, 0.2867, 0.5809], ["O", 0.929, 0.0515, 0.5257], ["Hf", 0.6763, 0.9757, 0.9014], ["O", 0.3469, 0.9803, 0.7294], ["O", 0.4799, 0.764, 0.9509], ["O", 0.0267, 0.8121, 0.8738], ["O", 0.1126, 0.6507, 0.4714], ["O", 0.1848, 0.9546, 0.622], ["Al", 0.5898, 0.6833, 0.9235], ["O", 0.2923, 0.1438, 0.783], ["O", 0.469, 0.6083, 0.7798], ["Hf", 0.1301, 0.703, 0.9126], ["O", 0.4604, 0.8947, 0.4724], ["Al", 0.753, 0.0637, 0.8107], ["O", 0.8211, 0.2832, 0.4874], ["O", 0.7899, 0.9555, 0.9504], ["O", 0.5178, 0.5403, 0.495], ["O", 0.5929, 0.3832, 0.6338], ["O", 0.5187, 0.1498, 0.7545], ["O", 0.7372, 0.3789, 0.9535], ["O", 0.0511, 0.1927, 0.7406], ["Hf", 0.3443, 0.4887, 0.7537], ["O", 0.5924, 0.069, 0.6819], ["O", 0.1305, 0.9613, 0.7916], ["O", 0.6203, 0.8796, 0.6186], ["O", 0.841, 0.9443, 0.8704], ["O", 0.6855, 0.7965, 0.9075], ["O", 0.1895, 0.5017, 0.7981], ["O", 0.3723, 0.6283, 0.5991], ["Hf", 0.5332, 0.7202, 0.614], ["Hf", 0.5619, 0.6967, 0.7293], ["Hf", 0.8893, 0.3864, 0.5282], ["O", 0.5317, 0.6094, 0.8826], ["Hf", 0.8704, 0.8788, 0.5148], ["O", 0.3309, 0.4643, 0.9556], ["O", 0.205, 0.5704, 0.7254], ["O", 0.0781, 0.9869, 0.6986], ["Al", 0.1138, 0.1816, 0.9199], ["O", 0.634, 0.6195, 0.9728], ["O", 0.383, 0.4087, 0.5509], ["Hf", 0.8699, 0.8015, 0.9092], ["O", 0.245, 0.7523, 0.659], ["O", 0.6833, 0.2116, 0.8121], ["Hf", 0.7477, 0.4497, 0.6064], ["O", 0.7427, 0.7534, 0.7304], ["O", 0.256, 0.3353, 0.7293], ["O", 0.272, 0.2341, 0.5805], ["O", 0.746, 0.7682, 0.5279], ["O", 0.5424, 0.3627, 0.8753], ["Al", 0.7834, 0.9071, 0.7346], ["O", 0.0263, 0.8127, 0.5239], ["O", 0.9323, 0.471, 0.591], ["O", 0.8573, 0.21, 0.6764], ["O", 0.1618, 0.806, 0.7267], ["O", 0.0814, 0.3363, 0.6598], ["O", 0.6636, 0.6533, 0.4506], ["Hf", 0.693, 0.6124, 0.5105], ["O", 0.869, 0.8812, 0.4533], ["Al", 0.225, 0.6621, 0.615], ["O", 0.4662, 0.1561, 0.8421], ["O", 0.672, 0.1644, 0.8993], ["O", 0.851, 0.6361, 0.8926], ["O", 0.7335, 0.0691, 0.617], ["Al", 0.4813, 0.9976, 0.8445], ["O", 0.3365, 0.4601, 0.8627], ["Hf", 0.3085, 0.0562, 0.5918], ["O", 0.4797, 0.141, 0.6027], ["Al", 0.1854, 0.2355, 0.7624], ["Al", 0.144, 0.6942, 0.525], ["Al", 0.2843, 0.9865, 0.7811], ["O", 0.8203, 0.244, 0.7536], ["O", 0.9963, 0.2645, 0.9397], ["O", 0.9446, 0.3923, 0.8376], ["Al", 0.2332, 0.3094, 0.675], ["O", 0.8609, 0.4612, 0.6671], ["O", 0.721, 0.0398, 0.7571], ["Hf", 0.0654, 0.9144, 0.5801], ["Hf", 0.1659, 0.4191, 0.8528], ["Al", 0.6686, 0.2069, 0.7549], ["O", 0.4925, 0.9516, 0.8969], ["O", 0.8789, 0.9128, 0.5845], ["Al", 0.0772, 0.1296, 0.5142], ["O", 0.6668, 0.3209, 0.7132], ["O", 0.8043, 0.9569, 0.6817], ["O", 0.5056, 0.7256, 0.5453], ["O", 0.4341, 0.3681, 0.7923], ["Hf", 0.3882, 0.5829, 0.5369], ["Al", 0.5836, 0.4323, 0.6879], ["O", 0.6574, 0.6056, 0.6081], ["O", 0.1476, 0.634, 0.9746], ["Al", 0.835, 0.3407, 0.7096]]}, "structure_after_r2scan": {"lattice_angstrom": [[11.336, 0.0, 0.0], [0.0, 11.336, 0.0], [0.0, 0.0, 32.278]], "sites_fractional": [["Ga", 0.9839, 0.998, 0.4295], ["Ga", 0.199, 0.2188, 0.4392], ["Ga", 0.9965, 0.534, 0.4555], ["Ga", 0.2303, 0.7331, 0.4434], ["Ga", 0.5198, 0.0129, 0.4423], ["Ga", 0.7279, 0.2198, 0.446], ["Ga", 0.5293, 0.5424, 0.4366], ["Ga", 0.7596, 0.7646, 0.4212], ["As", 0.1063, 0.3806, 0.4005], ["As", 0.368, 0.125, 0.401], ["As", 0.1305, 0.8749, 0.3966], ["As", 0.3684, 0.6279, 0.3973], ["As", 0.6258, 0.3749, 0.401], ["As", 0.8624, 0.1324, 0.3925], ["As", 0.6191, 0.8887, 0.3897], ["As", 0.8908, 0.6218, 0.3934], ["Ga", 0.9994, 0.2545, 0.3518], ["Ga", 0.2559, 0.0032, 0.3523], ["Ga", 0.0061, 0.7517, 0.3505], ["Ga", 0.2432, 0.4906, 0.3536], ["Ga", 0.4955, 0.2522, 0.3549], ["Ga", 0.751, 0.0028, 0.3482], ["Ga", 0.4973, 0.7517, 0.3509], ["Ga", 0.7512, 0.4968, 0.3532], ["As", 0.125, 0.125, 0.3073], ["As", 0.375, 0.375, 0.3073], ["As", 0.125, 0.625, 0.3073], ["As", 0.375, 0.875, 0.3073], ["As", 0.625, 0.125, 0.3073], ["As", 0.875, 0.375, 0.3073], ["As", 0.625, 0.625, 0.3073], ["As", 0.875, 0.875, 0.3073], ["Ga", 0.0, 0.0, 0.2634], ["Ga", 0.25, 0.25, 0.2634], ["Ga", 0.0, 0.5, 0.2634], ["Ga", 0.25, 0.75, 0.2634], ["Ga", 0.5, 0.0, 0.2634], ["Ga", 0.75, 0.25, 0.2634], ["Ga", 0.5, 0.5, 0.2634], ["Ga", 0.75, 0.75, 0.2634], ["As", 0.125, 0.375, 0.2195], ["As", 0.375, 0.125, 0.2195], ["As", 0.125, 0.875, 0.2195], ["As", 0.375, 0.625, 0.2195], ["As", 0.625, 0.375, 0.2195], ["As", 0.875, 0.125, 0.2195], ["As", 0.625, 0.875, 0.2195], ["As", 0.875, 0.625, 0.2195], ["Ga", 0.0, 0.25, 0.1756], ["Ga", 0.25, 0.0, 0.1756], ["Ga", 0.0, 0.75, 0.1756], ["Ga", 0.25, 0.5, 0.1756], ["Ga", 0.5, 0.25, 0.1756], ["Ga", 0.75, 0.0, 0.1756], ["Ga", 0.5, 0.75, 0.1756], ["Ga", 0.75, 0.5, 0.1756], ["As", 0.125, 0.125, 0.1317], ["As", 0.375, 0.375, 0.1317], ["As", 0.125, 0.625, 0.1317], ["As", 0.375, 0.875, 0.1317], ["As", 0.625, 0.125, 0.1317], ["As", 0.875, 0.375, 0.1317], ["As", 0.625, 0.625, 0.1317], ["As", 0.875, 0.875, 0.1317], ["Ga", 0.0009, 0.9984, 0.0872], ["Ga", 0.248, 0.2548, 0.0875], ["Ga", 0.9985, 0.4968, 0.0857], ["Ga", 0.2512, 0.7532, 0.0878], ["Ga", 0.502, 0.9952, 0.0882], ["Ga", 0.7536, 0.2495, 0.0868], ["Ga", 0.4982, 0.4999, 0.0894], ["Ga", 0.7565, 0.7444, 0.0858], ["As", 0.1271, 0.3767, 0.04], ["As", 0.3666, 0.1169, 0.0468], ["As", 0.1266, 0.8752, 0.0425], ["As", 0.3769, 0.6249, 0.045], ["As", 0.6178, 0.3735, 0.046], ["As", 0.8846, 0.1273, 0.0415], ["As", 0.6318, 0.8751, 0.0427], ["As", 0.8675, 0.6069, 0.0377], ["Ga", 0.0203, 0.2354, 0.9943], ["Ga", 0.2365, 0.0162, 0.9976], ["Ga", 0.0258, 0.7185, 0.0046], ["Ga", 0.243, 0.5199, 0.9985], ["Ga", 0.5086, 0.2217, 0.0076], ["Ga", 0.7445, 0.0165, 0.9997], ["Ga", 0.5251, 0.7243, 0.0039], ["Ga", 0.7147, 0.4864, 0.9909], ["Al", 0.1345, 0.6751, 0.6932], ["O", 0.6299, 0.1073, 0.466], ["Hf", 0.0433, 0.5433, 0.7617], ["O", 0.283, 0.7459, 0.5028], ["O", 0.1008, 0.5532, 0.8829], ["Al", 0.409, 0.2025, 0.7928], ["O", 0.8917, 0.1036, 0.8157], ["O", 0.0764, 0.1074, 0.4637], ["Al", 0.531, 0.0167, 0.6317], ["Hf", 0.0018, 0.9718, 0.8445], ["O", 0.8548, 0.5435, 0.4908], ["Hf", 0.3728, 0.3567, 0.9133], ["O", 0.0451, 0.4308, 0.4986], ["Al", 0.3815, 0.8662, 0.9255], ["Hf", 0.8187, 0.6286, 0.6902], ["O", 0.2053, 0.142, 0.6719], ["O", 0.2484, 0.2794, 0.4886], ["O", 0.579, 0.8688, 0.7415], ["Al", 0.6486, 0.2497, 0.9432], ["O", 0.6824, 0.5064, 0.8229], ["O", 0.3798, 0.9615, 0.641], ["O", 0.645, 0.1422, 0.9846], ["O", 0.3625, 0.9581, 0.5506], ["O", 0.2144, 0.282, 0.8985], ["O", 0.9732, 0.0874, 0.6183], ["Al", 0.7599, 0.8703, 0.6308], ["Hf", 0.5103, 0.5033, 0.8362], ["O", 0.9531, 0.4087, 0.7416], ["O", 0.7151, 0.4614, 0.5442], ["Hf", 0.0234, 0.1435, 0.6766], ["O", 0.3712, 0.9199, 0.8122], ["O", 0.1311, 0.0307, 0.5485], ["O", 0.4486, 0.4892, 0.7084], ["O", 0.8825, 0.8949, 0.762], ["Hf", 0.8327, 0.1173, 0.5858], ["O", 0.6351, 0.9812, 0.8326], ["O", 0.4906, 0.27, 0.9516], ["O", 0.1997, 0.555, 0.5393], ["Al", 0.7244, 0.0857, 0.6811], ["O", 0.1049, 0.5718, 0.6423], ["Al", 0.4965, 0.9988, 0.729], ["O", 0.3419, 0.3539, 0.6485], ["O", 0.0307, 0.2579, 0.5435], ["O", 0.6617, 0.5405, 0.6995], ["O", 0.8124, 0.7278, 0.6433], ["O", 0.077, 0.0743, 0.8822], ["O", 0.1415, 0.129, 0.9727], ["Al", 0.0281, 0.9015, 0.7452], ["Hf", 0.8437, 0.5372, 0.8424], ["Hf", 0.2314, 0.9238, 0.6794], ["O", 0.9324, 0.6197, 0.7996], ["Hf", 0.4242, 0.3087, 0.6], ["O", 0.9885, 0.7776, 0.9526], ["Al", 0.5842, 0.2204, 0.8566], ["O", 0.1375, 0.7516, 0.5775], ["Hf", 0.1875, 0.3602, 0.5346], ["O", 0.2705, 0.779, 0.9042], ["Al", 0.4056, 0.8484, 0.5177], ["Al", 0.0007, 0.4536, 0.6375], ["O", 0.1165, 0.2823, 0.8087], ["O", 0.9853, 0.6406, 0.7105], ["Hf", 0.9397, 0.2651, 0.793], ["O", 0.3324, 0.9728, 0.9577], ["O", 0.4934, 0.7165, 0.676], ["O", 0.7945, 0.283, 0.5814], ["O", 0.9002, 0.0524, 0.5289], ["Hf", 0.6721, 0.9682, 0.8978], ["O", 0.3406, 0.9601, 0.7292], ["O", 0.4771, 0.767, 0.9511], ["O", 0.0228, 0.8136, 0.8746], ["O", 0.1008, 0.6582, 0.4696], ["O", 0.1644, 0.9551, 0.6219], ["Al", 0.5833, 0.6818, 0.9233], ["O", 0.2759, 0.1313, 0.7806], ["O", 0.4603, 0.5986, 0.7803], ["Hf", 0.1249, 0.7011, 0.9132], ["O", 0.4606, 0.8928, 0.4716], ["Al", 0.7436, 0.0626, 0.8043], ["O", 0.8203, 0.2794, 0.487], ["O", 0.7793, 0.9517, 0.9486], ["O", 0.51, 0.5487, 0.4952], ["O", 0.5817, 0.3778, 0.6305], ["O", 0.5047, 0.1396, 0.7563], ["O", 0.7254, 0.3789, 0.95], ["O", 0.0349, 0.187, 0.741], ["Hf", 0.3338, 0.4809, 0.7539], ["O", 0.5664, 0.0554, 0.6838], ["O", 0.1111, 0.9536, 0.7905], ["O", 0.6043, 0.8746, 0.6176], ["O", 0.8353, 0.9395, 0.8696], ["O", 0.6812, 0.7898, 0.9051], ["O", 0.1848, 0.4992, 0.7978], ["O", 0.3555, 0.6266, 0.6007], ["Hf", 0.5142, 0.7173, 0.6145], ["Hf", 0.5565, 0.6726, 0.7288], ["Hf", 0.8887, 0.3846, 0.5271], ["O", 0.5234, 0.6048, 0.8832], ["Hf", 0.8512, 0.8784, 0.5146], ["O", 0.3261, 0.4624, 0.9553], ["O", 0.2003, 0.5709, 0.7252], ["O", 0.055, 0.9823, 0.6982], ["Al", 0.1064, 0.1808, 0.9205], ["O", 0.6293, 0.6188, 0.9724], ["O", 0.3783, 0.4168, 0.5532], ["Hf", 0.8656, 0.7984, 0.9097], ["O", 0.2266, 0.7535, 0.6581], ["O", 0.6666, 0.2033, 0.8119], ["Hf", 0.7356, 0.4484, 0.6041], ["O", 0.7343, 0.7256, 0.7317], ["O", 0.2437, 0.329, 0.7288], ["O", 0.2632, 0.2338, 0.5779], ["O", 0.7324, 0.7609, 0.5253], ["O", 0.5323, 0.3544, 0.8743], ["Al", 0.7444, 0.8872, 0.7347], ["O", 0.0073, 0.8146, 0.5243], ["O", 0.9218, 0.469, 0.5902], ["O", 0.8441, 0.1954, 0.6827], ["O", 0.1409, 0.8053, 0.7266], ["O", 0.0739, 0.3267, 0.6579], ["O", 0.6599, 0.6481, 0.4471], ["Hf", 0.6916, 0.6037, 0.5067], ["O", 0.8633, 0.8854, 0.4536], ["Al", 0.2081, 0.6613, 0.6144], ["O", 0.453, 0.1435, 0.8418], ["O", 0.6596, 0.1557, 0.8987], ["O", 0.8509, 0.6329, 0.8926], ["O", 0.7024, 0.0751, 0.6238], ["Al", 0.4759, 0.9852, 0.8409], ["O", 0.3308, 0.4555, 0.8624], ["Hf", 0.2916, 0.0561, 0.5908], ["O", 0.4652, 0.1357, 0.602], ["Al", 0.1712, 0.229, 0.7617], ["Al", 0.1314, 0.6992, 0.5235], ["Al", 0.2671, 0.9731, 0.7796], ["O", 0.7937, 0.2826, 0.7596], ["O", 0.9897, 0.2646, 0.9404], ["O", 0.9385, 0.3899, 0.8379], ["Al", 0.2242, 0.2975, 0.6749], ["O", 0.8523, 0.4484, 0.6661], ["O", 0.7186, 0.062, 0.7479], ["Hf", 0.0439, 0.9142, 0.5814], ["Hf", 0.1603, 0.4166, 0.8528], ["Al", 0.6493, 0.2147, 0.7552], ["O", 0.4893, 0.94, 0.8928], ["O", 0.8538, 0.9084, 0.5871], ["Al", 0.0416, 0.1227, 0.517], ["O", 0.6466, 0.3025, 0.708], ["O", 0.7773, 0.9358, 0.6818], ["O", 0.4796, 0.7383, 0.5486], ["O", 0.4211, 0.3566, 0.7913], ["Hf", 0.3776, 0.5882, 0.5376], ["Al", 0.5669, 0.4188, 0.6846], ["O", 0.6331, 0.5993, 0.6052], ["O", 0.1432, 0.6324, 0.9748], ["Al", 0.8238, 0.3369, 0.7093]]}, "definitions": "The barrier for holes is the channel's valence edge less the insulator's, and that for electrons is the insulator's conduction edge less the channel's. By our own rule, the glass's valence edge passes over one filled level for every 20 anions, which in oxides usually puts it 0.2 to 0.7 eV under the highest, and with nitrogen can put it further. Its conduction edge passes over up to as many empty levels that are spread over fewer than ten atoms.", "run_times": ["r²SCAN and HSE06 on the channel's crystal in our DFT code (8 atoms): 46 s on 16 vCPUs (Intel Xeon).", "melt, quench and vibrations of the glass with PET-MAD, 6 runs (110 atoms): 1,183 to 3,055 s each on 4 vCPUs (AMD EPYC, Intel Xeon).", "r²SCAN relaxation of the glass in our DFT code, 6 runs (110 atoms): 103 to 421 s each on 16 vCPUs (AMD EPYC, Intel Xeon).", "levels of the glass in our DFT code, once with HSE06 and twice with dielectric-dependent PBE0, 6 runs (110 atoms): 289 to 497 s each on 16 vCPUs (AMD EPYC).", "melt and quench of the insulator on the channel with PET-MAD, 10 runs (243 atoms): 482 to 1,352 s each on 16 vCPUs (AMD EPYC, Intel Xeon).", "r²SCAN relaxation of the stack in our DFT code, 10 runs (243 atoms): 328 to 723 s each on 16 vCPUs (AMD EPYC, Intel Xeon)."]}